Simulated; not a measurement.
{"series": "GaN with n Lu on cation sites, in a cell of 48 formula units, as a film at -1% strain", "what_changes": "the number n", "about": "These values are gathered from the members' own records, and the series may have further members that aren't given here. A pair of members is compared in the methods that have both. The methods disagree on it if two put it in opposite orders, each by more than any stated margin, and it's otherwise too close to tell if one is within that margin. Signs are counted likewise. A percentage is null where the mean size is within the margin. Agreement between methods doesn't show that they're right.", "quantities": [{"quantity": "the wurtzite phase's gap, in eV", "methods_and_checks": ["DFT, from structures that the learned potential PET-MAD proposed. Each semilocal functional has its own relaxations, and any other method is a single point on those of r²SCAN+rVV10. A film is a bulk cell, strained from its own composition's stress-free wurtzite phase. The gap counts a defect's level. The nearest checks against measurements follow. The HSE06 gap, against AlScN, AlBN, AlYN and ZnMgO films: 12% off on 13 values (mark 10%); the changes are 39% off; 7 of 8 go the right way. This missed our marks."], "members": [{"member": "n = 0 (Ga48N48)", "r²SCAN+rVV10": 2.41, "r²SCAN": 2.41, "PBEsol": 1.93, "LDA": 2.16, "HSE06": 3.32, "G₀W₀@r²SCAN": 3.67}, {"member": "n = 4 (Ga44Lu4N48)", "r²SCAN+rVV10": 2.49, "r²SCAN": 2.48, "PBEsol": 2.02, "LDA": 2.25, "HSE06": 3.36}, {"member": "n = 8 (Ga40Lu8N48)", "r²SCAN+rVV10": 2.55, "r²SCAN": 2.55, "PBEsol": 2.1, "LDA": 2.32, "HSE06": 3.4}, {"member": "n = 16 (Ga32Lu16N48)", "r²SCAN+rVV10": 2.53, "r²SCAN": 2.53, "PBEsol": 2.08, "LDA": 2.28, "HSE06": 3.36}], "agreement": {"margin": 0.03, "all methods": {"on_each_member's_sign": {"agree": 4, "disagree": 0}, "on_each_pair's_order": {"agree": 4, "disagree": 0, "too_close_to_tell": 2}}, "r²SCAN against r²SCAN+rVV10": {"on_each_member's_sign": {"agree": 4, "disagree": 0}, "on_each_pair's_order": {"agree": 5, "disagree": 0, "too_close_to_tell": 1}, "mean_difference": -0.0025, "mean_absolute_difference_as_percent_of_the_mean_size": 0.1, "mean_absolute_difference_in_changes_between_members_as_percent_of_their_mean_size": 6.5}, "PBEsol against r²SCAN+rVV10": {"on_each_member's_sign": {"agree": 4, "disagree": 0}, "on_each_pair's_order": {"agree": 5, "disagree": 0, "too_close_to_tell": 1}, "mean_difference": -0.462, "mean_absolute_difference_as_percent_of_the_mean_size": 18.5, "mean_absolute_difference_in_changes_between_members_as_percent_of_their_mean_size": 23.9}, "LDA against r²SCAN+rVV10": {"on_each_member's_sign": {"agree": 4, "disagree": 0}, "on_each_pair's_order": {"agree": 4, "disagree": 0, "too_close_to_tell": 2}, "mean_difference": -0.243, "mean_absolute_difference_as_percent_of_the_mean_size": 9.7, "mean_absolute_difference_in_changes_between_members_as_percent_of_their_mean_size": 15.2}, "HSE06 against r²SCAN+rVV10": {"on_each_member's_sign": {"agree": 4, "disagree": 0}, "on_each_pair's_order": {"agree": 4, "disagree": 0, "too_close_to_tell": 2}, "mean_difference": 0.865, "mean_absolute_difference_as_percent_of_the_mean_size": 34.7, "mean_absolute_difference_in_changes_between_members_as_percent_of_their_mean_size": 56.5}}}, {"quantity": "the barrier to uniform reversal by the layered hexagonal structure, in meV per formula unit", "methods_and_checks": ["DFT, from structures that the learned potential PET-MAD proposed. Each semilocal functional has its own relaxations, and any other method is a single point on those of r²SCAN+rVV10. A film is a bulk cell, strained from its own composition's stress-free wurtzite phase. A barrier is its top over the starting state, so it leaves out the larger climb from any lower structure on the way. Barriers have no measured values. The nearest checks against measurements follow, for r²SCAN+rVV10. The steepest slope of a uniform reversal's energy against its polarisation, in stress-free cells, against alloy films' coercive fields: 4.0 times as large on 9 values (mark 50%). This missed our marks. In clamped AlScN it's 6 times. Films switch by nuclei and moving walls. That slope's relative changes, against those of coercive fields: the changes are 39% off; 12 of 14 go the right way. This met our marks."], "members": [{"member": "n = 0 (Ga48N48)", "r²SCAN+rVV10": 642.7, "r²SCAN": 628.0, "PBEsol": 612.7, "LDA": 645.7, "HSE06": 636.0, "RPA@r²SCAN": 656.4}, {"member": "n = 4 (Ga44Lu4N48)", "r²SCAN+rVV10": 567.0, "r²SCAN": 553.5, "PBEsol": 538.4, "LDA": 567.9, "HSE06": 563.4}, {"member": "n = 8 (Ga40Lu8N48)", "r²SCAN+rVV10": 507.4, "r²SCAN": 496.8, "PBEsol": 481.1, "LDA": 507.0, "HSE06": 509.0}, {"member": "n = 16 (Ga32Lu16N48)", "r²SCAN+rVV10": 395.3, "r²SCAN": 390.3, "PBEsol": 375.4, "LDA": 394.3, "HSE06": 406.7}], "agreement": {"margin": 2.0, "all methods": {"on_each_member's_sign": {"agree": 4, "disagree": 0}, "on_each_pair's_order": {"agree": 6, "disagree": 0}}, "r²SCAN against r²SCAN+rVV10": {"on_each_member's_sign": {"agree": 4, "disagree": 0}, "on_each_pair's_order": {"agree": 6, "disagree": 0}, "mean_difference": -11.0, "mean_absolute_difference_as_percent_of_the_mean_size": 2.1, "mean_absolute_difference_in_changes_between_members_as_percent_of_their_mean_size": 4.0}, "PBEsol against r²SCAN+rVV10": {"on_each_member's_sign": {"agree": 4, "disagree": 0}, "on_each_pair's_order": {"agree": 6, "disagree": 0}, "mean_difference": -26.2, "mean_absolute_difference_as_percent_of_the_mean_size": 5.0, "mean_absolute_difference_in_changes_between_members_as_percent_of_their_mean_size": 4.1}, "LDA against r²SCAN+rVV10": {"on_each_member's_sign": {"agree": 4, "disagree": 0}, "on_each_pair's_order": {"agree": 6, "disagree": 0}, "mean_difference": 0.625, "mean_absolute_difference_as_percent_of_the_mean_size": 0.3, "mean_absolute_difference_in_changes_between_members_as_percent_of_their_mean_size": 1.7}, "HSE06 against r²SCAN+rVV10": {"on_each_member's_sign": {"agree": 4, "disagree": 0}, "on_each_pair's_order": {"agree": 6, "disagree": 0}, "mean_difference": 0.675, "mean_absolute_difference_as_percent_of_the_mean_size": 1.1, "mean_absolute_difference_in_changes_between_members_as_percent_of_their_mean_size": 7.4}}}, {"quantity": "the barrier on the lowest free path found, in meV per formula unit", "methods_and_checks": ["DFT, from structures that the learned potential PET-MAD proposed. Each semilocal functional has its own relaxations, and any other method is a single point on those of r²SCAN+rVV10. A film is a bulk cell, strained from its own composition's stress-free wurtzite phase. A barrier is its top over the starting state, so it leaves out the larger climb from any lower structure on the way. On a free path the rows of atoms needn't reverse in step, so its barrier depends on the cell's size. The main method is r²SCAN+rVV10. The other methods have only the saddle that is highest in the main one. Barriers have no measured values. The nearest checks against measurements follow, for r²SCAN+rVV10. The steepest slope of a uniform reversal's energy against its polarisation, in stress-free cells, against alloy films' coercive fields: 4.0 times as large on 9 values (mark 50%). This missed our marks. In clamped AlScN it's 6 times. Films switch by nuclei and moving walls. That slope's relative changes, against those of coercive fields: the changes are 39% off; 12 of 14 go the right way. This met our marks."], "members": [{"member": "n = 0 (Ga48N48)", "r²SCAN+rVV10": 134.7, "r²SCAN": 127.6, "PBEsol": 126.5, "LDA": 135.4, "HSE06": 125.4}, {"member": "n = 4 (Ga44Lu4N48)", "r²SCAN+rVV10": 112.2, "r²SCAN": 105.4, "PBEsol": 105.2, "LDA": 112.9, "HSE06": 101.9}, {"member": "n = 8 (Ga40Lu8N48)", "r²SCAN+rVV10": 104.3, "r²SCAN": 98.0, "PBEsol": 97.4, "LDA": 104.5, "HSE06": 94.2}, {"member": "n = 16 (Ga32Lu16N48)", "r²SCAN+rVV10": 79.4, "r²SCAN": 74.3, "PBEsol": 74.7, "LDA": 79.9, "HSE06": 69.9}], "agreement": {"margin": 2.0, "all methods": {"on_each_member's_sign": {"agree": 4, "disagree": 0}, "on_each_pair's_order": {"agree": 6, "disagree": 0}}, "r²SCAN against r²SCAN+rVV10": {"on_each_member's_sign": {"agree": 4, "disagree": 0}, "on_each_pair's_order": {"agree": 6, "disagree": 0}, "mean_difference": -6.32, "mean_absolute_difference_as_percent_of_the_mean_size": 5.9, "mean_absolute_difference_in_changes_between_members_as_percent_of_their_mean_size": 3.7}, "PBEsol against r²SCAN+rVV10": {"on_each_member's_sign": {"agree": 4, "disagree": 0}, "on_each_pair's_order": {"agree": 6, "disagree": 0}, "mean_difference": -6.7, "mean_absolute_difference_as_percent_of_the_mean_size": 6.2, "mean_absolute_difference_in_changes_between_members_as_percent_of_their_mean_size": 6.1}, "LDA against r²SCAN+rVV10": {"on_each_member's_sign": {"agree": 4, "disagree": 0}, "on_each_pair's_order": {"agree": 6, "disagree": 0}, "mean_difference": 0.525, "mean_absolute_difference_as_percent_of_the_mean_size": 0.5, "mean_absolute_difference_in_changes_between_members_as_percent_of_their_mean_size": 1.0}, "HSE06 against r²SCAN+rVV10": {"on_each_member's_sign": {"agree": 4, "disagree": 0}, "on_each_pair's_order": {"agree": 6, "disagree": 0}, "mean_difference": -9.8, "mean_absolute_difference_as_percent_of_the_mean_size": 9.1, "mean_absolute_difference_in_changes_between_members_as_percent_of_their_mean_size": 2.1}}}, {"quantity": "the polarisation that reverses by the layered hexagonal structure, in μC/cm²", "methods_and_checks": ["DFT, from structures that the learned potential PET-MAD proposed. Each semilocal functional has its own relaxations, and any other method is a single point on those of r²SCAN+rVV10. A film is a bulk cell, strained from its own composition's stress-free wurtzite phase. The nearest checks against measurements follow, for r²SCAN+rVV10. The polarisation, against the remanent one of AlScN, AlBN, AlYN, AlGdN, GaScN and ZnMgO films: 7% off on 15 values (mark 10%); the changes are 37% off; 6 of 6 go the right way. This met our marks."], "members": [{"member": "n = 0 (Ga48N48)", "r²SCAN+rVV10": 138.2, "r²SCAN": 137.6, "PBEsol": 137.6, "LDA": 140.8}, {"member": "n = 4 (Ga44Lu4N48)", "r²SCAN+rVV10": 133.0, "r²SCAN": 132.3, "PBEsol": 132.8, "LDA": 135.6}, {"member": "n = 8 (Ga40Lu8N48)", "r²SCAN+rVV10": 127.7, "r²SCAN": 127.1, "PBEsol": 127.6, "LDA": 130.3}, {"member": "n = 16 (Ga32Lu16N48)", "r²SCAN+rVV10": 116.6, "r²SCAN": 116.3, "PBEsol": 116.8, "LDA": 119.1}], "agreement": {"margin": 0.3, "all methods": {"on_each_member's_sign": {"agree": 4, "disagree": 0}, "on_each_pair's_order": {"agree": 6, "disagree": 0}}, "r²SCAN against r²SCAN+rVV10": {"on_each_member's_sign": {"agree": 4, "disagree": 0}, "on_each_pair's_order": {"agree": 6, "disagree": 0}, "mean_difference": -0.55, "mean_absolute_difference_as_percent_of_the_mean_size": 0.4, "mean_absolute_difference_in_changes_between_members_as_percent_of_their_mean_size": 1.7}, "PBEsol against r²SCAN+rVV10": {"on_each_member's_sign": {"agree": 4, "disagree": 0}, "on_each_pair's_order": {"agree": 6, "disagree": 0}, "mean_difference": -0.175, "mean_absolute_difference_as_percent_of_the_mean_size": 0.2, "mean_absolute_difference_in_changes_between_members_as_percent_of_their_mean_size": 3.6}, "LDA against r²SCAN+rVV10": {"on_each_member's_sign": {"agree": 4, "disagree": 0}, "on_each_pair's_order": {"agree": 6, "disagree": 0}, "mean_difference": 2.58, "mean_absolute_difference_as_percent_of_the_mean_size": 2.0, "mean_absolute_difference_in_changes_between_members_as_percent_of_their_mean_size": 0.4}}}]}